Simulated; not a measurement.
{"formula": "Ba2PaOsO8", "space_group": "P-1", "property": "effective masses", "method": {"name": "r²SCAN without spin–orbit coupling or phonons, as the bare bands' conductivity masses, averaged over each edge's carriers at 300 K", "program": "The DFT code and BoltzTraP2 26.3.1"}, "notes": ["A carrier's mass is the harmonic mean over directions.", "The distance to the next band is the least at one k-point, among the states within 0.1 eV of the edge.", "The moments are held in their order, which a real crystal may have lost at 300 K. Another order, even of nearly the same energy, can halve or double a heavy mass.", "In reality an actinide's 5f bands are much changed by spin–orbit coupling and by correlation, which are left out, so the figures for any edge that is made of them are only a rough guide.", "The remaining notes are on the crystal's structure and ground state.", "Few compounds of Pa have been made, so a missing competing phase is likelier than usual.", "The magnetic orders were compared without spin–orbit coupling, which is strong on Os, and can change which is lowest.", "r²SCAN can choose the wrong magnetic order, or give one to a crystal that really has none."], "caution": "Some of these results are doubtful; see the notes after them.", "values": {"electron_mass_mₑ": 7.1, "electron_masses_by_direction_mₑ": {"at 7° from b": 3.8, "at 12° from the normal to the ab plane": 11, "at 20° from a": 15}, "electron_density_of_states_mass_mₑ": 4.9, "effective_density_of_conduction_states_at_300_K_per_cm3": 2.7e+20, "distance_to_the_next_conduction_band_of_its_spin_eV": 0.14, "hole_mass_mₑ": 2.4, "hole_masses_by_direction_mₑ": {"along c": 0.82, "normal to the ac plane": 37, "at 15° from a": 43}, "hole_density_of_states_mass_mₑ": 5.7, "effective_density_of_valence_states_at_300_K_per_cm3": 3.4e+20, "distance_to_the_next_valence_band_of_its_spin_eV": 0.84}, "structure": {"cell": {"a": 5.85, "b": 6.482, "c": 6.634, "alpha": 75.14, "beta": 76.24, "gamma": 68.86}, "sites": [["Ba", "2i", 0.3917, 0.343, 0.3142], ["Pa", "1a", 0, 0, 0], ["Os", "1b", 0, 0, 0.5], ["O", "2i", 0.189, 0.0759, 0.2277], ["O", "2i", 0.2088, 0.0607, 0.6523], ["O", "2i", 0.1968, 0.7098, 0.5209], ["O", "2i", 0.242, 0.6945, 0.0199]], "relaxed_in": "r²SCAN", "starting_structure": "a calculated one from the Alexandria database"}, "ground_state": {"method": "r²SCAN", "program": "dft", "energy_above_hull_meV_per_atom": 79, "magnetic_order": "antiferromagnetic"}, "notes_on_the_results": {"notes": ["The gap of these bands, 0.49 eV, is well under HSE06's, 1.65, but HSE06 can overstate the gaps of such compounds, so either may be the nearer.", "The real crystal may be a metal, without these band edges.", "The magnetic cell is twice as large as the crystal's primitive cell. That folds the bands, so the next band can be the same one, brought from another wavevector.", "The remaining notes are on the crystal's structure and ground state.", "Without a U, the gap in r²SCAN of a compound with moments on an open d shell can be several times too narrow."], "on_the_method": {"known_error": "We have no test on magnets or on bands as narrow as its electrons', whose masses depend strongly on the functional, and whose real carriers often hop as small polarons."}}, "run_times": {"this_property": ["r²SCAN single point with band energies, 5 runs (24 atoms, 96 k-points, spin-polarised): from 55 s (bands at 298 k-points) to 2.2 min (bands at 320 k-points) on 16 vCPUs, summing to 8.2 min.", "BoltzTraP2, band interpolation and Boltzmann transport (24 atoms, 12 bands, 597 irreducible k-points): 7 s on 4 vCPUs (Intel Xeon).", "Together these used 2.2 vCPU-hours."]}}